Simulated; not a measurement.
{"formula": "RbLiCeCl6", "space_group": "P-31c", "property": "electric field gradients and quadrupole couplings", "method": {"name": "r²SCAN+rVV10", "program": "dft", "known_error": "In our tests on 74 crystals, 83 quadrupole couplings of various elements lay typically 10% from the measured ones, and within 25% four times in five, though small ones can be far off."}, "notes": ["The gradients are for atoms at rest. Vzz is the tensor's principal value of largest size. A coupling is the size of eQVzz/h, for the isotope's tabulated quadrupole moment Q (Stone, IAEA, INDC(NDS)-0833, 2021).", "Spin–orbit coupling is left out, which can move the gradients at and beside Ce. In our tests it moved some heavy elements' by next to nothing, and Bi's in Bi₂Se₃ by over half.", "The remaining notes are on the crystal's structure and ground state.", "The gap of a halide in r²SCAN+rVV10 is typically 25 to 35% too narrow, by our tests."], "values": {"sites": {"Rb": {"Vzz_1e21_V_per_m2": -1.84, "asymmetry": 0.0, "isotope": "87Rb", "quadrupole_coupling_size_MHz": 5.95, "highest_NQR_line_MHz": 2.98}, "Li": {"Vzz_1e21_V_per_m2": -0.015, "asymmetry": 0.0, "isotope": "7Li", "quadrupole_coupling_size_MHz": 0.015, "highest_NQR_line_MHz": 0.007}, "Ce": {"Vzz_1e21_V_per_m2": 0.43, "asymmetry": 0.0}, "Cl": {"Vzz_1e21_V_per_m2": 3.4, "asymmetry": 0.58, "Vzz_axis": "towards a neighbouring Ce", "isotope": "35Cl", "quadrupole_coupling_size_MHz": 6.72, "highest_NQR_line_MHz": 3.55}}}, "structure": {"cell": {"a": 6.712, "c": 14.269}, "sites": [["Rb", "2b", 0, 0, 0], ["Li", "2c", "1/3", "2/3", 0.25], ["Ce", "2d", "2/3", "1/3", 0.25], ["Cl", "12i", 0.0066, 0.3734, 0.1451]], "relaxed_in": "r²SCAN+rVV10", "starting_structure": "a calculated one from the Alexandria database"}, "ground_state": {"method": "r²SCAN+rVV10", "program": "dft", "energy_above_hull_meV_per_atom": 29, "magnetic_order": "none"}, "notes_on_the_results": {"notes": ["By Löwdin's projections, Cl's p orbital along the axis of Vzz holds 1.75 electrons, and the two across it 1.86 each on average. These counts move charge from anions to cations, so they compare only between sites with like neighbours, and to about 0.03 electron. In our tests an imbalance of under 0.2 electron followed the gradient poorly."]}, "run_times": {"this_property": ["r²SCAN+rVV10 single point with electric field gradients (18 atoms, 75 k-points): 38 s on 4 vCPUs (AMD EPYC).", "r²SCAN+rVV10 single point (18 atoms, 75 k-points): 1.9 min on 4 vCPUs (Intel Xeon).", "Together these used 10 vCPU-minutes."]}}